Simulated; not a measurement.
{"subject": "Segregation of F as an interstitial to the Σ3 (111)[1-10] symmetric tilt boundary of RhAl (CsCl type)", "series": ["Guests as interstitials at the Σ3 (111)[1-10] symmetric tilt boundary of RhAl (CsCl type), in which the guest changes", "F as an interstitial at the grain boundaries of RhAl (CsCl type), in which the boundary changes"], "method": "Plane-wave PAW r²SCAN in our DFT code, at a cutoff of 570 eV, with no spin–orbit coupling, zero-point energy or entropy. The periodic cell has 112 sites and one guest for every 0.61 nm² of the boundary, 8.4 Å from its images. Its size is fixed, and its second boundary, whose atoms are held, is 12.4 Å away. The learned potential PET-MAD proposed forms at the boundary from 49 starts. r²SCAN relaxed 3 of those forms, mostly the likeliest to be lowest. The perfect crystal, in a cell of 128 sites, was searched likewise. Throughout, the perfect crystal included, the guest is an added atom. It may prefer another sort of site, which isn't compared here. A guest beside a vacancy wasn't tried, and a large one may lie lower there. Relaxations ran to 0.015 eV/Å, looser than the program's default, on 6 k-points with a Gaussian smearing of 0.25 eV. Each energy is a single point on 39 k-points, at a smearing of 0.15 eV, with a search for lower electronic states, extrapolated to no smearing. In those the program solves a few k-points and interpolates to the rest, which isn't its default, and the search's trials take a coarser mesh. The other cells' meshes are about as dense. The other methods are such single points on r²SCAN's lowest structures, scaled to their own volume of RhAl: PBEsol (510 eV, lengths × 0.9977) and RPBE (510 eV, lengths × 1.0142). Neighbours are an element's atoms up to 1.25 times as far as its nearest. A Bader charge is left out where the program warned that the basins are ill-defined. A segregation energy is a form's energy less that of the guest's lowest form in the perfect crystal, so a negative one means that the boundary binds it. The perfect crystal's lowest form was also relaxed in r²SCAN in a cell of 432 sites. That changes its lowest energy by -0.12 eV in r²SCAN, and the segregation energies count from there. PBEsol and RPBE take r²SCAN's change. Whether the guest would dissolve or precipitate isn't tested.", "known_errors": "In our tests on 6 cases in conducting compounds, twice the area moved the lowest segregation energy by 0.03 eV on average (3% of the mean size, and at most 0.05 eV), and the change in the work of separation by 0.02 eV on average (2% of the mean size, and at most 0.03 eV). Harder searches on other potentials found a form over 0.05 eV lower, in the bulk or at the boundary, in 1 of 20 random cases, and on the faces in 1 of 20. The wider cells were of NiAl, RuAl and TiN, the searches were in those, ZrN and TaN, and neither had a silicide or an antisite. An added guest in a conducting compound has many forms. ", "lab_check": "Too few measurements could be compared to pass or fail our segregation energies in conducting compounds. Against the only one, a loosely measured free energy in NiAl, r²SCAN bound the guest too strongly, by 438% of the measured size.", "clean_boundary": {"method": "r²SCAN", "crystal": "CsCl type", "sigma": 3, "disorientation_deg": 60.0, "energy_J_m2": 1.667, "excess_volume_A": 0.4, "work_of_separation_J_m2": 3.26, "roomiest_hole_radius_A": 2.08, "roomiest_hole_radius_in_the_bulk_A": 1.67, "repeat_in_coincidence_cells": 1, "found_by": "A search of 989 trials on interatomic potentials, ranked by the learned PET-MAD, varied the grains' slide, the boundary's number of atoms and its repeat, at the crystal's composition. r²SCAN relaxed the lowest candidates, and this is the lowest of those that ended soundly, or the simplest that ties with it."}, "in_the_perfect_crystal": [{"form": "interstitial", "r²SCAN": {"nearest_site_of_the_clean_cell_A": 1.49, "guest_to_neighbours_A": {"Al": [1.77, 1.77], "Rh": [2.35, 2.35, 2.35, 2.35]}, "guest_Voronoi_volume_A3": 9.7, "largest_move_of_the_host_A": 0.28, "guest_Bader_charge_e": -1.02}}], "at_the_boundary": [{"form": "interstitial, on the plane", "such_places_per_nm2": 19.52, "r²SCAN": {"nearest_site_of_the_clean_cell_A": 1.58, "guest_to_neighbours_A": {"Al": [1.78, 1.79]}, "guest_Voronoi_volume_A3": 12.0, "largest_move_of_the_host_A": 0.39, "segregation_energy_eV": -1.99}}, {"form": "interstitial, 1.1 Å from the plane", "such_places_per_nm2": 39.05, "r²SCAN": {"nearest_site_of_the_clean_cell_A": 1.45, "guest_to_neighbours_A": {"Al": [1.81, 2.03], "Rh": [2.14, 2.27, 2.66]}, "guest_Voronoi_volume_A3": 11.7, "largest_move_of_the_host_A": 0.64, "guest_Bader_charge_e": -0.96, "segregation_energy_eV": -1.23}}, {"form": "interstitial, 2.9 Å from the plane", "such_places_per_nm2": 39.05, "r²SCAN": {"nearest_site_of_the_clean_cell_A": 1.23, "guest_to_neighbours_A": {"Al": [1.85, 1.85], "Rh": [2.28, 2.45, 2.46]}, "guest_Voronoi_volume_A3": 10.6, "largest_move_of_the_host_A": 1.11, "segregation_energy_eV": -0.21}}], "lowest_form": {"segregation_energy_eV": {"r²SCAN": -1.99, "PBEsol": -1.92, "RPBE": -1.86}, "agreement": "The methods agree on the sign. In r²SCAN, PBEsol and RPBE the boundary binds the guest. They span 0.13 eV, or 7% of the largest.", "second_code": "On the same structures and the relaxations' k-points, VASP's r²SCAN differs from our DFT code's by -0.015 eV, or 0.8% of the value."}, "cohesion": {"method": "The cell is parted at a weak cut, though not the weakest, by 13 Å of vacuum, with a dipole correction, and relaxed. The change in the work of separation is the guest's energy on the faces less that in its lowest form at the boundary (Rice and Wang's measure), so a positive one strengthens it and a negative one embrittles it. This is ideal brittle parting, with no plasticity, and it matters only as far as the guest gathers there. r²SCAN relaxed 3 of the potential's forms on the faces.", "lab_check": "Too few measurements could be compared to pass or fail our changes to cohesion in conducting compounds. r²SCAN had the right sign for 0 of 2 guests that mechanical tests find to strengthen NiAl's boundaries, or for 2 of 2 with the guest left where the cut finds it. No other compound was checked.", "doubts": ["Some of these results are doubtful; see the notes after them."], "with_the_guest_in_its_lowest_form_on_or_just_under_either_face": {"form": "added, 1.8 Å beyond the outermost plane of a face that ends in Al", "r²SCAN": {"guest_to_neighbours_A": {"Al": [1.66]}, "largest_move_of_the_host_A": 0.16, "guest_Bader_charge_e": -0.9, "change_in_work_function_eV": 0.77, "segregation_energy_eV": -5.05}, "change_in_work_of_separation_eV_per_guest": {"r²SCAN": -3.06, "PBEsol": -3.1, "RPBE": -3.19}, "at_this_coverage": {"r²SCAN": {"J_m2": -0.8, "percent_of_the_clean_work": -24.5}}, "agreement": "The methods agree on the sign. In r²SCAN, PBEsol and RPBE it lowers the work of this parting, which may not be the easiest. They span 0.13 eV, or 4% of the largest."}, "with_the_guest_left_where_that_cut_finds_it": "the same form", "notes_on_the_results": {"doubts": ["So its faces are metastable, and the value of a guest that disturbs them is unsure by up to about 0.3 eV."]}}, "structure": {"about": "The lowest form at the boundary, relaxed in r²SCAN, in Å, from the guest outwards. The boundary is normal to z.", "cell": [[8.425, 0.0, 0.0], [4.212, 7.296, 0.0], [0.0, 0.0, 24.867]], "atoms": "F 0.00 0.00 0.00; Al 1.05 -0.62 1.31; Al 1.05 -0.61 -1.31; Rh 1.00 2.29 0.00; Rh -1.49 -2.02 0.00; Rh -1.29 0.73 2.11; Rh -1.29 0.73 -2.11; Al 0.87 1.93 2.71; Al 0.87 1.93 -2.72; Al -1.24 -1.73 2.71; Al -1.24 -1.73 -2.72; Rh 2.99 -1.73 0.00; Al -1.23 3.12 1.23; Al -1.23 3.12 -1.24; Al -3.33 -0.51 1.23; Al -3.33 -0.51 -1.24; Rh 2.99 0.71 1.97; Rh 2.99 0.71 -1.97; Rh 0.87 -2.96 1.97; Rh 0.87 -2.96 -1.97; Rh 0.87 -0.51 3.71; Rh 0.87 -0.51 -3.71; Al 3.01 -1.74 2.77; Al 3.01 -1.74 -2.78; Al 3.01 3.12 1.24; Al 3.01 3.12 -1.24; Al -1.25 0.71 4.55; Al -1.25 0.71 -4.55; Rh -3.36 -2.93 -2.00; Rh -3.37 -2.93 2.00; Rh -1.24 3.16 3.73; Rh -1.24 3.16 -3.73; Rh -3.36 -0.52 3.73; Rh -3.36 -0.52 -3.73; Al 2.97 0.71 4.51; Al 2.97 0.71 -4.51; Al 0.87 -2.94 4.51; Al 0.87 -2.94 -4.51; Rh 5.13 1.90 0.00; Rh 2.98 3.14 3.70; Rh 2.98 3.14 -3.71; Rh 0.87 1.92 5.39; Rh 0.87 1.92 -5.39; Rh -1.24 -1.73 5.38; Rh -1.24 -1.73 -5.39; Al 5.08 1.92 2.76; Al 5.09 1.92 -2.76; Al 0.87 -0.51 6.24; Al 0.87 -0.51 -6.24; Al -3.34 -2.94 4.52; Al -3.34 -2.94 -4.52; Rh 2.96 -1.72 5.40; Rh 2.97 -1.72 -5.41; Al -1.24 3.14 6.24; Al -1.24 3.14 -6.24; Al -3.35 -0.51 6.24; Al -3.35 -0.51 -6.24; Rh -1.24 0.71 7.10; Rh -1.24 0.71 -7.10; Al 2.97 3.14 6.23; Al 2.97 3.14 -6.24; Rh 5.08 1.93 5.40; Rh 5.08 1.93 -5.40; Rh 2.97 0.71 7.10; Rh 0.87 -2.94 7.10; Rh 2.97 0.71 -7.10; Rh 0.87 -2.94 -7.10; Al 0.87 1.93 7.96; Al -1.24 -1.72 7.96; Al 0.87 1.93 -7.97; Al -1.24 -1.72 -7.97; Rh -3.34 -2.94 7.10; Rh -3.34 -2.94 -7.10; Al 2.97 -1.72 7.97; Al 2.97 -1.72 -7.97; Rh 0.87 -0.50 8.77; Rh 0.87 -0.50 -8.77; Rh -1.24 3.14 8.77; Rh -3.34 -0.50 8.77; Rh -1.24 3.14 -8.77; Rh -3.34 -0.50 -8.77; Al 5.08 1.93 7.97; Al 5.08 1.93 -7.97; Rh 2.97 3.14 8.77; Rh 2.97 3.14 -8.77; Al -1.24 0.71 9.73; Al -1.24 0.71 -9.74; Al 2.97 0.71 9.73; Al 0.87 -2.94 9.73; Al 2.97 0.71 -9.73; Al 0.87 -2.94 -9.73; Al -3.34 -2.94 9.73; Al -3.34 -2.94 -9.73; Rh 0.87 1.93 10.50; Rh -1.24 -1.72 10.50; Rh 0.87 1.93 -10.50; Rh -1.24 -1.72 -10.50; Rh 2.97 -1.72 10.50; Rh 2.97 -1.72 -10.50; Al 0.87 -0.50 11.21; Al 0.87 -0.50 -11.21; Al -1.24 3.14 11.21; Al -3.34 -0.50 11.21; Al -1.24 3.14 -11.21; Al -3.34 -0.50 -11.21; Rh 5.08 1.93 10.50; Rh 5.08 1.93 -10.50; Al 2.97 3.14 11.21; Al 2.97 3.14 -11.21; Rh -1.24 0.71 12.43; Rh 2.97 0.71 12.43; Rh 0.87 -2.94 12.43; Rh -3.34 -2.94 12.43"}, "run_times": ["relaxations with the learned potential PET-MAD, which propose the guest's sites, 3 runs (112 to 128 atoms): 137 to 218 s each on 16 vCPUs (AMD EPYC).", "r²SCAN relaxation in our DFT code, 15 runs (112 to 129 atoms): 92 to 845 s each on 8 vCPUs (AMD EPYC, Intel Xeon).", "r²SCAN single point, with a search for lower electronic states, in our DFT code, 5 runs (112 to 129 atoms): 444 to 1,559 s each on 16 vCPUs (AMD EPYC, Intel Xeon).", "PBEsol stresses of the perfect crystal, for its lattice, in our DFT code (2 atoms): 10 s on 16 vCPUs (AMD EPYC).", "PBEsol single point, with a search for lower electronic states, in our DFT code, 4 runs (112 to 129 atoms): 121 to 279 s each on 16 vCPUs (AMD EPYC).", "RPBE stresses of the perfect crystal, for its lattice, in our DFT code (2 atoms): 8 s on 16 vCPUs (AMD EPYC).", "RPBE single point, with a search for lower electronic states, in our DFT code, 4 runs (112 to 129 atoms): 134 to 251 s each on 16 vCPUs (AMD EPYC, Intel Xeon).", "r²SCAN single point, with a search for lower electronic states, in our DFT code, 3 runs (113 atoms): 35 to 39 s each on one H200.", "PBEsol single point, with a search for lower electronic states, in our DFT code, 2 runs (112 to 113 atoms): 32 to 34 s each on one H200.", "RPBE single point, with a search for lower electronic states, in our DFT code, 2 runs (112 to 113 atoms): 30 to 35 s each on one H200.", "r²SCAN single point, with a search for lower electronic states, in our DFT code, 4 runs (128 to 433 atoms): 35 to 189 s each on one H100.", "r²SCAN relaxation in our DFT code (433 atoms): 25 s on one H100."]}